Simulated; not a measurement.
{"formula": "LiMn2P3O10", "space_group": "P2_1/m", "property": "magnetic ordering temperature, exchange couplings and magnons", "method": {"name": "r²SCAN+U (U = 1.7 eV on Mn) fit to collinear orders' energies, with a classical Monte Carlo", "program": "The DFT code and UppASD 6.0.2", "known_error": "On oxides and fluorides with a U it was mostly too low, and came within a quarter of the measured ordering temperature for 7 of 9 in our first test but only 1 of 11 in a second, where it gave 0.1 to 2 times the measured one, and it was far too high for a ferromagnetic iodide."}, "notes": ["These values belong to the calculated collinear order, which may well not be the real one, and another order would have others.", "The couplings are from the energies of collinear orders, with the relaxed crystal held. 22 runs were made, in cells of up to 64 atoms. The k-meshes have 16 to 36 points.", "The model leaves out anisotropy, which can hold a collinear order against a small gain.", "The Curie–Weiss temperature is much rougher than an ordering temperature, and can have the wrong sign where couplings compete.", "A coupling's neighbours are the number of such pairs that an atom of its first site has, on average.", "With the same couplings, quantum spins S would have mean-field and Curie–Weiss temperatures (S + 1)/S times as large as these classical ones.", "With a U the couplings and magnons may still be too strong. Classical spins order too low, which can hide that in the temperature.", "The remaining notes are on the crystal's structure and ground state.", "In our tests on oxides of divalent Mn or Ni, the gap in r²SCAN with a U was mostly too narrow, by up to 1.8 eV.", "r²SCAN+U can choose the wrong magnetic order, or give one to a crystal that really has none."], "caution": "Some of these results are doubtful; see the notes after them.", "values": {"neel_temperature_K": 12, "mean_field_temperature_K": 24, "curie_weiss_temperature_K": -19, "model_keeps_the_order": false, "magnon_bandwidth_meV": null, "mean_spins_with_what_they_induce_μB": {"Mn": 5.0}, "chief_couplings": [{"pair": "Mn–Mn", "distance_Å": 3.23, "neighbours": 1, "spins": "opposed", "J_meV": -3.0}, {"pair": "Mn–Mn", "distance_Å": 3.33, "neighbours": 1, "spins": "parallel", "J_meV": 0.58}, {"pair": "Mn–Mn", "distance_Å": 4.65, "neighbours": 2, "spins": "parallel", "J_meV": -0.02}, {"pair": "Mn–Mn", "distance_Å": 5.1, "neighbours": 1, "spins": "parallel", "J_meV": 0.03}, {"pair": "Mn–Mn", "distance_Å": 5.36, "neighbours": 2, "spins": "opposed", "J_meV": 0.02}, {"pair": "Mn–Mn", "distance_Å": 5.47, "neighbours": 1, "spins": "opposed", "J_meV": -1.04}, {"pair": "Mn–Mn", "distance_Å": 5.66, "neighbours": 2, "spins": "opposed", "J_meV": -0.49}, {"pair": "Mn–Mn", "distance_Å": 6.61, "neighbours": 2, "spins": "opposed", "J_meV": -0.26}, {"pair": "Mn–Mn", "distance_Å": 7.42, "neighbours": 1, "spins": "parallel", "J_meV": -0.02}]}, "structure": {"cell": {"a": 4.645, "b": 8.702, "c": 9.149, "beta": 97.39}, "sites": [["Li", "2a", 0, 0, 0], ["Mn", "4f", 0.0346, 0.0642, 0.3318], ["P", "2e", 0.3315, 0.25, 0.8247], ["P", "2e", 0.4579, 0.25, 0.1378], ["P", "2e", 0.598, 0.25, 0.5365], ["O", "2e", 0.3002, 0.25, 0.4466], ["O", "2e", 0.5562, 0.25, 0.9721], ["O", "2e", 0.554, 0.25, 0.709], ["O", "2e", 0.7493, 0.25, 0.2345], ["O", "4f", 0.1595, 0.1038, 0.8186], ["O", "4f", 0.231, 0.6039, 0.4829], ["O", "4f", 0.2825, 0.1044, 0.1495]], "relaxed_in": "r²SCAN+U (U = 1.7 eV on Mn)", "starting_structure": "a calculated one from the Materials Project"}, "ground_state": {"method": "r²SCAN+U", "program": "dft", "energy_above_hull_meV_per_atom": 0, "magnetic_order": "antiferromagnetic"}, "notes_on_the_results": {"notes": ["They are fitted to E = −Σ J e·e over pairs of unit vectors, so a positive J favours parallel spins. There are 12 couplings, out to 7.4 Å, which take in those of longer bonds. Of the couplings, 3 are too small to tell from none, and taken as none. The fit has no separate term for one bond within that reach, at 6.27 Å, so its coupling is either missing or taken in by others. The fit misses the energies by 0.01 meV per spin, where those energies span 5.6 meV per spin.", "All of one atom's couplings add up to: Mn +6.05 meV. In such a sum each counts as positive where it favours this order. In the model, parallel spins lie 5.5 meV per spin above this order, with the structure held.", "Cooled in UppASD, the model ends in another collinear order, 0.02 meV per spin below this order. That gain is 0.6% of the cooled state's energy. In that state the Mn–Mn pairs at 7.42 Å that are parallel in this order have a mean cosine of −1.00.", "In a classical Monte Carlo (UppASD) the cooled state orders at 12 K, against 24 K in mean field. That state isn't the collinear order that was calculated, but is nearly level with it and has no net moment either, so its temperatures are taken for the crystal's. In one direction its order has next to no stiffness, since its layers or chains are hardly coupled or since couplings cancel, and a lone layer or chain of such spins never quite orders. So the Monte Carlo's figure is only an estimate: the temperature at which the order spreads across the finite sample that was simulated, or across one of its layers. Whether and where the real crystal orders would depend on its anisotropy and on quantum fluctuations, which are left out."]}, "run_times": {"this_property": ["r²SCAN+U single point, 22 runs (spin-polarised): from 12 s to 42 s (both of those: 32 atoms, 36 k-points) on 16 vCPUs (Intel Xeon), summing to 9.3 min.", "UppASD, classical Heisenberg Monte Carlo temperature scan with the model's ground state (4 spins and 26 couplings per cell, supercells of some thousands of spins): 51 s on 16 vCPUs (AMD EPYC).", "Together these used 2.7 vCPU-hours."]}}